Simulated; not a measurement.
{"formula": "CdZnO2", "space_group": "Pna2_1", "property": "surface energy and band edges", "of": {"face": "(1 0 0)", "termination": "CdZnO, with O at 0.16 Å beneath it as cut"}, "method": {"name": "r²SCAN on a slab, with HSE06 for the band edges that are marked so", "program": "dft", "known_error": "In our tests on ten faces, ionisation energies were on average 0.4 eV off in HSE06 and 0.8 in r²SCAN, and up to 1.1 and 1.7 too low (MgO), and seven faces' affinities 0.3 and 0.4 eV off on average, and up to 0.9 and 1.2; the surface energy is untested."}, "notes": ["The band edges are the crystal's own, and leave out the face's states in the gap.", "The cut breaks 5.3 Cd–O (2.19 Å) and 5.3 Zn–O (1.98 Å) bonds per nm², for the two new faces together.", "The slab is bare and stoichiometric. A learned potential (PET-OMat) chose its cut and starting positions, from which r²SCAN relaxed it, with its middle held. A reconstruction may have been missed.", "The remaining notes are on the crystal's structure and ground state.", "The gap of an oxide of Zn, Cd, In or tetravalent Sn in r²SCAN is often half the real one."], "caution": "The crystal's structure or ground state is in some doubt; see the notes after the results.", "values": {"surface_energy_J_per_m2": 0.97, "ionisation_energy_eV": 5.83, "electron_affinity_eV": 5.35, "ionisation_energy_hse06_eV": 6.57, "electron_affinity_hse06_eV": 4.97, "gap_at_face_eV": 0.27, "filled_surface_states_above_valence_top_eV": 0.21, "tensile_surface_stress_averaged_over_directions_N_per_m": -1.1, "outer_atoms_move_out_from_slab_middle_A": {"Zn": -0.42, "Cd": -0.2, "O": -0.05}}, "structure": {"cell": {"a": 5.896, "b": 6.891, "c": 5.452}, "sites": [["Cd", "4a", 0.0898, 0.1229, 0], ["Zn", "4a", 0.0765, 0.6266, 0.0028], ["O", "4a", 0.0614, 0.6076, 0.3634], ["O", "4a", 0.1004, 0.1423, 0.4069]], "relaxed_in": "r²SCAN", "starting_structure": "a calculated one from the Alexandria database", "slab": {"atoms": 48, "thickness_A": 17.7, "surface_cell": {"a": 5.45, "b": 6.89, "gamma": 90.0}}}, "ground_state": {"method": "r²SCAN", "program": "dft", "energy_above_hull_meV_per_atom": 41, "magnetic_order": "none"}, "notes_on_the_results": {"notes": ["The remaining notes are on the crystal's structure and ground state.", "Learned potentials relaxed some other structures of this formula and put them higher, and DFT didn't calculate them, so one may still be lower."]}, "run_times": {"this_property": ["The learned potential PET-OMat, first guess at the structure, which DFT may not use (16 atoms): 6 s on 4 vCPUs (AMD EPYC).", "The learned potential PET-OMat, screening and relaxations of candidate slabs, 3 runs (at most 128 atoms): from 63 s (1 face) to 11 min (13 faces) on 16 vCPUs (AMD EPYC), summing to 14 min.", "r²SCAN relaxation in a fixed cell, 8 runs (cell with vacuum): from 21 s (32 atoms, 20 k-points, 3 steps) to 2.3 min (80 atoms, 15 k-points, 6 steps) on 16 vCPUs (AMD EPYC), summing to 7.2 min.", "r²SCAN single point, 12 runs (cell with vacuum): from 15 s (48 atoms, 6 k-points) to 2.0 min (80 atoms, 24 k-points) on 16 vCPUs (AMD EPYC), summing to 11 min.", "r²SCAN single point, 5 runs: from 27 s (16 atoms, 150 k-points) to 32 s (16 atoms, 192 k-points) on 4 vCPUs (AMD EPYC), summing to 2.5 min.", "r²SCAN single point with band energies, 4 runs (cell with vacuum): from 73 s (48 atoms, 30 k-points, bands at 29 k-points) to 3.1 min (80 atoms, 24 k-points, bands at 22 k-points) on 16 vCPUs (AMD EPYC), summing to 8.7 min.", "r²SCAN single point with band energies, 2 runs (16 atoms, bands at 1 k-point): 18 s (90 k-points) and 22 s (108 k-points) on 4 vCPUs (AMD EPYC).", "HSE06 single point, 5 runs: from 26 s (16 atoms, 90 k-points) to 95 s (48 atoms, 6 k-points, cell with vacuum) on 16 vCPUs (AMD EPYC), summing to 5.6 min.", "Together these used 13 vCPU-hours.", "These runs were for 4 cuts of its faces together."]}}